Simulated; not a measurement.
{"formula": "ScInO3", "space_group": "R-3", "property": "Raman spectrum", "method": {"name": "harmonic modes at Γ, from force constants, Born charges and Raman tensors by perturbation theory in r²SCAN, with Placzek's formula for a powder's areas at 532 nm and 300 K, off resonance", "program": "The DFT code, with our own scripts for the modes, their symmetries and their areas", "known_error": "In our tests on 40 insulators, half of 110 measured Raman lines were met within 1.4%, and nine in ten within 7%; the line of largest area was the one that is measured strongest in 8 of 10 crystals (whose spectra we took from memory), and no efficiency was set against a measured one."}, "notes": ["Strongest means of largest area. Widths aren't calculated, and a narrow line may stand taller.", "Only a few kinds of bond are examined in naming a mode's motion, so it may also stretch others.", "The remaining notes are on the crystal's structure and ground state.", "The gap in r²SCAN is typically 20 to 30% too narrow, by our tests."], "structure": {"cell": {"a": 5.418, "c": 14.408}, "sites": [["Sc", "6c", 0, 0, 0.1455], ["In", "6c", 0, 0, 0.3579], ["O", "18f", 0.0082, 0.3029, 0.7519]], "relaxed_in": "r²SCAN", "starting_structure": "a calculated one from the Open Quantum Materials Database"}, "values": {"lines_allowed_by_symmetry": 10, "strongest_line_cm-1": 408, "strongest_line_percent_of_area": 33, "strongest_line_efficiency_1e-9_per_cm_per_sr": 130, "total_efficiency_1e-9_per_cm_per_sr": 400, "lines": [{"frequency_cm-1": 143, "symmetry": "Ag", "area_percent_of_strongest": 15, "kinetic_energy_and_motion": "In 93%"}, {"frequency_cm-1": 195, "symmetry": "Eg", "area_percent_of_strongest": 8, "kinetic_energy_and_motion": "In 92%"}, {"frequency_cm-1": 241, "symmetry": "Ag", "area_percent_of_strongest": 15, "kinetic_energy_and_motion": "Sc 93%"}, {"frequency_cm-1": 271, "symmetry": "Eg", "area_percent_of_strongest": 64, "kinetic_energy_and_motion": "O 97%"}, {"frequency_cm-1": 320, "symmetry": "Eg", "area_percent_of_strongest": 41, "kinetic_energy_and_motion": "Sc 71%, O 27%"}, {"frequency_cm-1": 374, "symmetry": "Ag", "area_percent_of_strongest": 6, "kinetic_energy_and_motion": "O 99%"}, {"frequency_cm-1": 408, "symmetry": "Eg", "area_percent_of_strongest": 100, "kinetic_energy_and_motion": "O 74%, Sc 23%; stretches Sc–O and In–O"}, {"frequency_cm-1": 481, "symmetry": "Ag", "area_percent_of_strongest": 10, "kinetic_energy_and_motion": "O 98%; stretches In–O and Sc–O"}, {"frequency_cm-1": 559, "symmetry": "Eg", "area_percent_of_strongest": 25, "kinetic_energy_and_motion": "O 97%; stretches In–O and Sc–O"}, {"frequency_cm-1": 632, "symmetry": "Ag", "area_percent_of_strongest": 18, "kinetic_energy_and_motion": "O 100%; stretches In–O and Sc–O"}], "optical_modes_by_where_symmetry_allows_them": {"Raman": "5Ag + 5Eg", "infrared": "4Au + 4Eu"}, "mean_electronic_permittivity": 4.32}, "ground_state": {"method": "r²SCAN", "program": "dft", "energy_above_hull_meV_per_atom": 37, "magnetic_order": "none"}, "notes_on_the_results": {"notes": ["A separate calculation of its harmonic spectrum, by frozen waves, found no imaginary mode at its own wavevectors."]}, "run_times": {"this_property": ["r²SCAN DFPT Γ-point phonons, permittivity and Born charges with their ground state (10 atoms, 98 k-points, further k-points of its own for the field's response): 34 s on 4 vCPUs (Intel Xeon Platinum 8488C).", "r²SCAN DFPT Raman tensors and χ⁽²⁾ with their ground state (10 atoms, 3×3×3 k-mesh, 4×4×4 k-mesh for the density and further k-points of its own for the field's response): 22 s on 16 vCPUs (AMD EPYC).", "Together these used 8.1 vCPU-minutes."]}}